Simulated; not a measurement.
{"formula": "K2Si2O5", "space_group": "Cc", "property": "relaxed structure and ground state", "method": {"name": "PBEsol", "program": "dft", "in_general": "The crystal is relaxed with density functional theory in a plane-wave PAW code, using PBEsol, a GGA functional, with spin. DFT starts from a learned potential's guess (PET-MAD or PET-OMat) where that lies near the starting structure, and from the starting structure too where the guess goes far. A few collinear magnetic orders are tried wherever a moment survives, and the relaxation keeps the starting symmetry unless such an order lowers it. All this is at 0 K, for perfectly ordered crystals, without zero-point energy, spin–orbit coupling, a Hubbard U or long-range dispersion forces."}, "values": {"volume_Å3_per_atom": 15.4, "density_g_per_cm3": 2.57, "formation_energy_eV_per_atom": -2.576, "band_gap_eV": 4.44, "least_direct_gap_eV": 4.44, "magnetic_order": "none"}, "structure": {"cell": {"a": 16.577, "b": 11.244, "c": 9.988, "beta": 116.67}, "sites": [["K", "4a", 0, 0.015, 0], ["K", "4a", 0.029, 0.2311, 0.7614], ["K", "4a", 0.0668, 0.4739, 0.9346], ["K", "4a", 0.1636, 0.2214, 0.596], ["K", "4a", 0.3186, 0.2313, -0.0073], ["K", "4a", 0.3681, 0.2407, 0.4024], ["Si", "4a", 0.1079, 0.2722, 0.2109], ["Si", "4a", 0.2065, 0.0286, 0.3481], ["Si", "4a", 0.2238, 0.4816, 0.7976], ["Si", "4a", 0.3344, 0.0155, 0.6961], ["Si", "4a", 0.345, 0.4821, 0.6392], ["Si", "4a", 0.4513, 0.2527, 0.8009], ["O", "4a", 0.0457, 0.2977, 0.3007], ["O", "4a", 0.0493, 0.242, 0.0402], ["O", "4a", 0.1257, 0.0565, 0.7534], ["O", "4a", 0.1675, 0.375, 0.8161], ["O", "4a", 0.1658, 0.3958, 0.2316], ["O", "4a", 0.1853, 0.1736, 0.3169], ["O", "4a", 0.243, 0.0144, 0.5318], ["O", "4a", 0.2592, 0.4402, 0.672], ["O", "4a", 0.2971, 0.0005, 0.8241], ["O", "4a", 0.3119, 0.4798, 0.4554], ["O", "4a", 0.3704, 0.1547, 0.7109], ["O", "4a", 0.3862, 0.3953, 0.2158], ["O", "4a", 0.4064, 0.0844, 0.2197], ["O", "4a", 0.4194, 0.3714, 0.691], ["O", "4a", 0.4702, 0.2779, 0.9677]], "relaxed_in": "PBEsol", "starting_structure": "a measured one from the Crystallography Open Database", "before_relaxation": {"space_group": "Cc", "cell": {"a": 16.322, "b": 11.243, "c": 9.919, "beta": 115.97}, "sites": [["K", "4a", 0, 0.0149, 0], ["K", "4a", 0.0161, 0.2396, 0.7638], ["K", "4a", 0.0547, 0.4792, 0.95], ["K", "4a", 0.1553, 0.2254, 0.6055], ["K", "4a", 0.3037, 0.2333, 0.0013], ["K", "4a", 0.3578, 0.2432, 0.4129], ["Si", "4a", 0.1009, 0.27, 0.2184], ["Si", "4a", 0.1951, 0.0246, 0.3571], ["Si", "4a", 0.2157, 0.486, 0.8062], ["Si", "4a", 0.3231, 0.0186, 0.7031], ["Si", "4a", 0.3374, 0.4822, 0.6475], ["Si", "4a", 0.4413, 0.2522, 0.8048], ["O", "4a", 0.0373, 0.2969, 0.3052], ["O", "4a", 0.0428, 0.2431, 0.0485], ["O", "4a", 0.1147, 0.0592, 0.7687], ["O", "4a", 0.1551, 0.384, 0.8209], ["O", "4a", 0.1637, 0.3885, 0.2445], ["O", "4a", 0.1739, 0.1672, 0.3204], ["O", "4a", 0.2318, 0.0157, 0.5409], ["O", "4a", 0.2513, 0.4411, 0.6821], ["O", "4a", 0.2847, 0.0087, 0.8315], ["O", "4a", 0.3049, 0.4824, 0.4651], ["O", "4a", 0.3608, 0.1557, 0.713], ["O", "4a", 0.3781, 0.3965, 0.2247], ["O", "4a", 0.3949, 0.0816, 0.2278], ["O", "4a", 0.411, 0.3718, 0.6987], ["O", "4a", 0.4587, 0.2742, 0.9705]]}}, "measured": ["Measured at 150 K: a = 16.322 Å, b = 11.243 Å, c = 9.919 Å and β = 115.97° (Acta Crystallographica B, 1998; COD 2003026). The relaxed volume is 1.7% larger. In the measured cell, the relaxed fractional coordinates put every atom within 0.20 Å of its measured place."], "notes_on_the_results": {"notes": ["Relaxed K₂Si₂O₅: space group Cc, 54 atoms in the primitive cell, 15.40 Å³ per atom, 2.57 g/cm³", "Neighbours: K1 has 7 O at 2.58 to 3.20 Å [2 more O at 3.70 to 3.73 Å]. K2 has 6 O at 2.56 to 2.80 Å [KO₆ octahedron, angles 81 to 106°]. K3 has 6 O at 2.64 to 3.15 Å and 1 K at 3.14 Å [1 more O at 3.45 Å]. K4 and K6 have 8 O at 2.66 to 3.21 Å [1 more O at 3.43 to 3.47 Å]. K5 has 7 O at 2.65 to 3.27 Å [1 more O at 3.40 Å]. Si1, Si2, Si3, Si4, Si5 and Si6 have 4 O at 1.57 to 1.67 Å [SiO₄ tetrahedron, angles 99 to 118°]. O1, O6, O7, O8 and O9 have 2 Si at 1.66 to 1.67 Å (133 to 144° apart) and 2 K at 2.84 to 3.15 Å. O2, O4, O12, O13 and O15 have 1 Si at 1.57 to 1.58 Å and 4 K at 2.62 to 2.88 Å. O3 has 1 Si at 1.57 Å and 3 K (1 at 2.56, 1 at 2.58 and 1 at 2.68 Å). O5 has 2 Si at 1.64 and 1.65 Å (164° apart) and 1 K at 2.81 Å. O10 and O14 have 2 Si at 1.65 to 1.66 Å (140 to 141° apart) and 3 K at 2.95 to 3.27 Å. O11 has 2 Si at 1.65 and 1.66 Å (148° apart) and 2 K at 3.18 and 3.21 Å. The shortest Si–Si distance is 3.07 Å and K–Si 3.38 Å.", "Formation energy: −2.576 eV per atom, from bcc K (space group Im-3m), Si (space group Fd-3m) and O₂ molecules.", "Magnetism: no moments survive from a start with parallel spins.", "Band gap (PBEsol): 4.44 eV, direct, at Γ."]}, "run_times": {"this_calculation": ["The learned potential PET-MAD, first guess at the structure, which DFT may not use (54 atoms): 21 s on 4 vCPUs (AMD EPYC).", "PBEsol single point, 2 runs (54 atoms): 23 s (12 k-points, spin-polarised) and 87 s (48 k-points) on 16 vCPUs.", "PBEsol relaxation (54 atoms, 12 k-points, 8 steps): 29 s on 16 vCPUs (AMD EPYC).", "PBEsol single point with band energies, 2 runs (54 atoms, 12 k-points): 43 s (bands at 5 k-points) and 66 s (bands at 58 k-points) on 16 vCPUs.", "Together these used 68 vCPU-minutes."]}}